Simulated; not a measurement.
{"formula": "TiCoC", "space_group": "P-62m", "property": "magnetic moments under pressure", "method": {"name": "r²SCAN, from cells of slightly less and more volume with the shape and atoms relaxed, at 0 K", "program": "dft", "known_error": "In our tests of r²SCAN on three strongly magnetic metals, the net moment's fall with pressure was within 12% of the measured one in two of them, but three times too small in YFe₂, and in 29 crystals whose d ln m/d ln V was 1 or more, another meta-GGA found no magnetic order in half, and typically differed by a factor of two in the rest."}, "notes": ["The remaining notes are on the crystal's structure and ground state.", "r²SCAN puts the magnetic metals Cr, Fe and Co too low in energy beside many of their compounds, so one that has been made can seem unstable, most of all where that element is among its competing phases.", "r²SCAN can give a metal moments that are too large, or that the real one lacks, and can choose the wrong order."], "structure": {"cell": {"a": 5.669, "c": 3.096}, "sites": [["Ti", "3f", 0.4102, 0, 0], ["Co", "3g", 0.7527, 0, 0.5], ["C", "1a", 0, 0, 0], ["C", "2d", "1/3", "2/3", 0.5]], "relaxed_in": "r²SCAN", "starting_structure": "a guess, made by putting other elements into a known structure and scaling its cell"}, "values": {"log_moment_slope_with_log_volume": 1.52, "hydrostatic_bulk_modulus_GPa": 274}, "ground_state": {"method": "r²SCAN", "program": "dft", "energy_above_hull_meV_per_atom": 220, "magnetic_order": "antiferromagnetic"}, "notes_on_the_results": {"notes": ["With 2% less and more volume (steps of 0.02 in ln V), and the shape and atoms relaxed, in the same magnetic order, the pressure changes by +5.73 and −5.25 GPa, which is a bulk modulus of 274 GPa. Each 1% of volume changes a by 0.35% and c by 0.30%.", "The integral of the spin density's size, which is 0.43 μB per atom, changes by −2.99% when squeezed and by +3.10% when stretched, so d ln m/d ln V is 1.52."]}, "run_times": {"this_property": ["r²SCAN relaxation in a fixed cell, 5 runs (18 atoms, 648 k-points, spin-polarised): from 34 s (2 steps) to 62 s (3 steps) on 16 vCPUs, summing to 4.0 min."]}}